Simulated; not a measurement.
{"formula": "Sr3W2O9", "space_group": "C2/c", "property": "vacancy", "of": {"defect": "W vacancy", "charge": 0}, "method": {"name": "r²SCAN supercell, relaxed in a fixed cell", "program": "dft", "known_error": "In 25 pure metals the vacancy's energy was 0.3 eV from the measured one on average and up to 1.1 eV off, and five vacancies other than O's in compounds with a gap were 0.2 to 1.1 eV too low; no alloy or metallic compound was checked, and of magnetic compounds only two oxides, whose O vacancies were 0.3 and 0.9 eV too high."}, "notes": ["Only the neutral defect was calculated, though in a crystal with a gap a charged one may cost less.", "The values leave out spin–orbit coupling.", "The remaining notes are on the crystal's structure and ground state.", "The measured crystal that matches it was made under high pressure, and may be only metastable at normal pressure.", "In a wide-gap oxide of Ti, V, Nb, Ta, Mo or W, the gap in r²SCAN is typically 0 to 15% below the measured edge of absorption, by our tests."], "structure": {"cell": {"a": 9.666, "b": 5.585, "c": 13.778, "beta": 103.15}, "sites": [["Sr", "4e", 0, 0.2405, 0.25], ["Sr", "8f", 0.1036, 0.2517, 0.5629], ["W", "8f", 0.1988, 0.259, 0.844], ["O", "4e", 0, 0.7472, 0.25], ["O", "8f", 0.1163, 0.2061, 0.0906], ["O", "8f", 0.1202, 0.4829, 0.9124], ["O", "8f", 0.158, 0.0075, 0.4061], ["O", "8f", 0.2441, 0.4295, 0.2614]], "relaxed_in": "r²SCAN", "starting_structure": "a measured one from the Crystallography Open Database"}, "values": {"formation_energy_with_its_atom_put_in_its_element_eV": null, "element_as": null, "change_of_net_moment_muB": null}, "ground_state": {"method": "r²SCAN", "program": "dft", "energy_above_hull_meV_per_atom": 20, "magnetic_order": "none"}, "notes_on_the_results": {"notes": ["Its energy isn't settled. Of the 70 atoms over 5.2 Å away, it moves 1 by more than the 0.5 Å that is allowed. The largest such move is O's 0.51 Å, so the supercell may be too small for it, or the crystal unstable. In a supercell of 112 atoms that repeats every 11.2 Å, the calculation gave 12.58 eV for the vacancy, against bcc W (space group Im-3m). Relaxed again without the vacancy, the supercell stays 0.06 eV above the undistorted crystal, so the vacancy is set against the undistorted one, with only 0.05 eV taken off for that. A lone vacancy's energy in this crystal may be very different, so nothing here counts as a value. A learned potential (PET-OMat) gave DFT its first guess. Six further starting structures for DFT had a new bond or two between the vacancy's anions. Those gave no clearly lower form."]}, "run_times": {"this_property": ["The learned potential PET-OMat, relaxations of a supercell with a vacancy (111 atoms, 1 defect position): 6.3 min on 16 vCPUs (AMD EPYC).", "r²SCAN relaxation in a fixed cell, 10 runs (6 k-points): from 77 s (112 atoms, 7 steps) to 11 min (111 atoms, 42 steps) on 16 vCPUs (AMD EPYC), summing to 42 min.", "r²SCAN single point, 23 runs: from 8 s (28 atoms, 60 k-points) to 1.7 min (112 atoms, 15 k-points) on 16 vCPUs, summing to 27 min.", "r²SCAN single point (28 atoms, 24 k-points): 16 s on 4 vCPUs (AMD EPYC).", "Together these used 20 vCPU-hours.", "Its runs, timed or not, include those on the perfect crystal, but not any shared ones behind its element's energy."]}}